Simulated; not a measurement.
{"formula": "MgP2", "space_group": "P4_32_12", "property": "point defect", "of": {"defect": "Si on P's site", "site": ["P", "8b", 0.196, 0.7199, 0.436]}, "method": {"name": "HSE06 supercell at one k-point, with the atoms held where r²SCAN left them after a search in PBEsol, and corrected for its size", "program": "VASP 6.6.1, with our DFT code for the band gap and the permittivities, and pydefect 0.10.1 for the correction"}, "notes": ["Only the nearest neighbours are listed, so longer bonds may be left out.", "The remaining notes are on the crystal's structure and ground state.", "The gap in r²SCAN is typically 20 to 30% too narrow, by our tests."], "values": {"host_band_gap_eV": 2.15, "stable_charges": [1, 0, -1], "transition_levels": [{"charges": "+1/0", "above_valence_band_eV": 0.38, "below_conduction_band_eV": 1.77}, {"charges": "0/-1", "above_valence_band_eV": 1.16, "below_conduction_band_eV": 1.0}]}, "structure": {"cell": {"a": 5.31, "c": 19.639}, "sites": [["Mg", "8b", 0.1256, 0.3535, 0.1991], ["P", "8b", 0.0191, 0.0225, 0.6272], ["P", "8b", 0.196, 0.7199, 0.436]], "relaxed_in": "r²SCAN", "starting_structure": "a guess, made by putting other elements into another crystal's structure, and relaxing or resizing it with learned potentials"}, "ground_state": {"method": "r²SCAN", "program": "our DFT code", "energy_above_hull_meV_per_atom": 60, "magnetic_order": "none"}, "notes_on_the_results": {"notes": ["Charges from +1 to −1 were calculated, in a supercell of 96 atoms whose images lie 10.6 Å apart. There, at one mean-value k-point, away from Γ, VASP relaxed ten defect structures with PBEsol, and then, with r²SCAN, the best at each charge that the defect held. A relaxation stops, often at its first step in the second functional, once it is predicted to gain under 4 meV more in the first or 8 meV in the second, and that gain is counted. One that runs out of steps may have up to 50 meV left. The size correction (after Kumagai and Oba) uses a static permittivity of 8.1 to 8.8 by axis. Of two sites it is on the one that is lowest at a charge of −1, by 0.04 eV in PBEsol. Its other charges were started only there, and on another site its levels may differ.", "VASP then ran HSE06 on three of the defect's structures and on the perfect cell, with the atoms held. Those are the states that were stable in r²SCAN or might become so, and the hybrid hasn't tested any other charge. The valence-band top is the perfect cell's highest level, moved by r²SCAN's step from its k-point to the true top, and the gap of 2.2 eV is HSE06's by our DFT code.", "As the Fermi level rises through the gap, the defect's charge goes from +1 to 0, then −1. (+1/0) lies 0.38 eV above the valence-band top and 1.77 eV below the conduction-band bottom. (0/−1) lies 1.16 eV above the valence-band top and 1.00 eV below the conduction-band bottom.", "Counting from the valence-band top, the study from r²SCAN's energies, in the same gap, has (+1/0) at 0.41 eV; (0/−1) at 1.18 eV.", "At a charge of −1, it has 2 P at 2.25 Å and 2 Mg at 2.56 to 2.63 Å, where P had 2 P at 2.17 to 2.22 Å and 2 Mg at 2.55 to 2.60 Å. At a charge of 0, with one unpaired electron and 47% of the atoms' spin on one Si, it has 2 P at 2.24 Å and 2 Mg at 2.69 Å, where P had 2 P at 2.17 to 2.22 Å and 2 Mg at 2.55 to 2.60 Å. At a charge of +1, it has 2 P at 2.18 to 2.21 Å and 1 Mg at 2.67 Å, where P had 2 P at 2.17 to 2.22 Å and 2 Mg at 2.55 to 2.60 Å (of which 1 Mg is now 3.01 Å away), and lies 0.4 Å off the site."], "on_the_method": {"known_error": "Only two deep acceptors' levels were checked, which were 0.06 and 0.13 eV deeper than measured."}}, "run_times": {"this_property": ["Our DFT code, r²SCAN single point (24 atoms, 18 k-points): 14 s on 4 vCPUs (AMD EPYC).", "Our DFT code, HSE06 single point with band energies (24 atoms, 18 k-points, bands at 3 k-points): 2.5 min on 16 vCPUs (Intel Xeon).", "Our DFT code, r²SCAN single point with band energies (24 atoms, 36 k-points, bands at 4 k-points): 16 s on 4 vCPUs (AMD EPYC).", "Our DFT code, r²SCAN DFPT Γ-point phonons, permittivity and Born charges with their ground state (24 atoms, 32 k-points, further k-points of its own for the field's response): 2.0 min on 16 vCPUs (AMD EPYC).", "pydefect, finite-size charge corrections, 11 runs: 2 to 4 s each on 4 vCPUs (AMD EPYC), summing to 33 s.", "Its runs, timed or not, include those on the perfect crystal, and the semilocal search for the defect's structures."]}}